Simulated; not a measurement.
{"formula": "Cu2CoO3", "space_group": "Pmmn", "property": "effective masses", "method": {"name": "r²SCAN+U without spin–orbit coupling or phonons, as the bare bands' conductivity masses, averaged over each edge's carriers at 300 K", "program": "The DFT code and BoltzTraP2 26.3.1"}, "notes": ["A carrier's mass is the harmonic mean over directions.", "The distance to the next band is the least at one k-point, among the states within 0.1 eV of the edge.", "The masses are averaged over magnetic domains.", "The moments are held in their order, which a real crystal may have lost at 300 K. Another order, even of nearly the same energy, can halve or double a heavy mass.", "These masses can depend strongly on the U, and with the same U two codes differed by a quarter in one of our tests. Real carriers in such a crystal may hop as small polarons, which are left out.", "The remaining notes are on the crystal's structure and ground state.", "r²SCAN binds monovalent Cu in oxides too weakly against divalent Cu and the metal, by about 0.1 eV for each Cu atom in our test against measurement. So it makes Cu₂O unstable against CuO and Cu, though the real one is stable.", "A non-collinear magnetic order, of which none was calculated, may be lower.", "r²SCAN+U can choose the wrong magnetic order, or give one to a crystal that really has none."], "caution": "Some of these results are doubtful; see the notes after them.", "values": {"electron_mass_mₑ": 3.6, "electron_masses_by_direction_mₑ": {"along a": 1.6, "along b": 5.5, "along c": 48}, "electron_density_of_states_mass_mₑ": 11, "effective_density_of_conduction_states_at_300_K_per_cm3": 8.6e+20, "distance_to_the_next_conduction_band_of_its_spin_eV": 0.0, "hole_mass_mₑ": 1.5, "hole_masses_by_direction_mₑ": {"along a": 0.56, "along b": 6.1, "along c": 14}, "hole_density_of_states_mass_mₑ": 4.2, "effective_density_of_valence_states_at_300_K_per_cm3": 2.2e+20, "distance_to_the_next_valence_band_of_its_spin_eV": 0.02}, "structure": {"origin_choice": 2, "cell": {"a": 3.939, "b": 9.548, "c": 3.236}, "sites": [["Cu", "4e", 0.25, 0.5845, 0.1773], ["Co", "2a", 0.25, 0.25, 0.3353], ["O", "2b", 0.25, 0.75, 0.5088], ["O", "4e", 0.25, 0.0922, 0.8829]], "relaxed_in": "r²SCAN+U (U = 2.3 eV on Co)", "starting_structure": "a measured one from the Crystallography Open Database"}, "ground_state": {"method": "r²SCAN+U", "program": "dft", "energy_above_hull_meV_per_atom": 43, "magnetic_order": "antiferromagnetic"}, "notes_on_the_results": {"notes": ["The gap of these bands, 1.17 eV, is well under HSE06's, 3.17, but HSE06 can overstate the gaps of such compounds, so either may be the nearer.", "The magnetic cell is twice as large as the crystal's primitive cell. That folds the bands, so the next band can be the same one, brought from another wavevector.", "The remaining notes are on the crystal's structure and ground state.", "The crystal has moments on Cu, which has no U, and in our tests on such compounds the gap in r²SCAN+U was typically a third of HSE06's."], "on_the_method": {"known_error": "We have no test on magnets or on bands as narrow as its electrons', whose masses depend strongly on the functional and the U, and whose real carriers often hop as small polarons."}}, "run_times": {"this_property": ["r²SCAN+U single point with band energies, 7 runs (24 atoms, 144 k-points, spin-polarised): from 14 s (bands at 2 k-points) to 89 s (bands at 320 k-points) on 16 vCPUs, summing to 5.3 min.", "BoltzTraP2, band interpolation and Boltzmann transport (24 atoms, 16 bands, 607 irreducible k-points): 42 s on 4 vCPUs (AMD EPYC).", "Together these used 88 vCPU-minutes."]}}